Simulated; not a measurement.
{"formula": "TlAsBr3", "space_group": "C2/m", "property": "electric field gradients and quadrupole couplings", "method": {"name": "r²SCAN+rVV10", "program": "dft", "known_error": "In our tests on 74 crystals, 83 quadrupole couplings of various elements lay typically 10% from the measured ones, and within 25% four times in five, though small ones can be far off."}, "notes": ["The gradients are for atoms at rest. Vzz is the tensor's principal value of largest size. A coupling is the size of eQVzz/h, for the isotope's tabulated quadrupole moment Q (Stone, IAEA, INDC(NDS)-0833, 2021). A site's number counts its element's sites in the structure's order.", "Spin–orbit coupling is left out, which can move the gradients at and beside Tl. In our tests it moved some heavy elements' by next to nothing, and Bi's in Bi₂Se₃ by over half.", "We haven't compared a gradient at Tl with measurement, so the known error doesn't cover it.", "The remaining notes are on the crystal's structure and ground state.", "Without spin–orbit coupling, the gap in r²SCAN+rVV10 of a halide of Tl or Pb is typically about 10% too narrow."], "caution": "Some of these results are doubtful; see the notes after them.", "structure": {"cell": {"a": 8.098, "b": 9.027, "c": 10.228, "beta": 103.32}, "sites": [["Tl", "4g", 0, 0.2279, 0], ["As", "4i", 0.4283, 0, 0.5947], ["Br", "4i", 0.2655, 0, 0.8897], ["Br", "8j", 0.097, 0.2978, 0.6966]], "relaxed_in": "r²SCAN+rVV10", "starting_structure": "a calculated one from the Alexandria database"}, "values": {"sites": {"Tl": {"Vzz_1e21_V_per_m2": -9.27, "asymmetry": 1.0}, "As": {"Vzz_1e21_V_per_m2": -28.0, "asymmetry": 0.38, "isotope": "75As", "quadrupole_coupling_size_MHz": 211, "highest_NQR_line_MHz": 108}, "Br1": {"Vzz_1e21_V_per_m2": 6.9, "asymmetry": 0.54, "Vzz_axis": "along b", "isotope": "79Br", "quadrupole_coupling_size_MHz": 51.5, "highest_NQR_line_MHz": 27.0}, "Br2": {"Vzz_1e21_V_per_m2": 56.4, "asymmetry": 0.07, "Vzz_axis": "towards a neighbouring As", "isotope": "79Br", "quadrupole_coupling_size_MHz": 421, "highest_NQR_line_MHz": 211}}}, "ground_state": {"method": "r²SCAN+rVV10", "program": "dft", "energy_above_hull_meV_per_atom": 74, "magnetic_order": "none"}, "notes_on_the_results": {"notes": ["By Löwdin's projections, Br1's p orbital along the axis of Vzz holds 1.74 electrons, and the two across it 1.84 each on average; Br2's p orbital along the axis of Vzz holds 1.36 electrons, and the two across it 1.91 each on average. These counts move charge from anions to cations, so they compare only between sites with like neighbours, and to about 0.03 electron. In our tests such counts followed large changes of a gradient, but not always those of about 10%.", "Where the asymmetry is near 1, Vzz's sign and axis say little."]}, "run_times": {"this_property": ["r²SCAN+rVV10 single point with electric field gradients (10 atoms, 120 k-points): 16 s on 16 vCPUs (Intel Xeon).", "r²SCAN+rVV10 single point (10 atoms, 120 k-points): 15 s on 16 vCPUs (Intel Xeon).", "Together these used 8.3 vCPU-minutes."]}}